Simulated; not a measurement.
{"formula": "MgHgSe2", "space_group": "P-4m2", "property": "point defect", "of": {"defect": "interstitial H"}, "method": {"name": "HSE06 supercell at one k-point, with the atoms held where r²SCAN+rVV10 left them after a search in PBEsol, and corrected for its size", "program": "VASP 6.6.1, with our DFT code for the band gap and the permittivities, and pydefect 0.10.1 for the correction", "known_error": "Hydrogen's levels were 0.09 eV from measured ones on average in eight semiconductors."}, "notes": ["Charges from +1 to −1 were calculated, in a supercell of 48 atoms whose images lie 11.3 Å apart. There, at one mean-value k-point, away from Γ, VASP relaxed ten defect structures with PBEsol, and then, with r²SCAN+rVV10, the best at each charge that the defect held. A relaxation stops, often at its first step in the second functional, once it is predicted to gain under 4 meV more in the first or 8 meV in the second, and that gain is counted. One that runs out of steps may have up to 50 meV left. The size correction (after Kumagai and Oba) uses a static permittivity of 10.6 to 14.7 by axis.", "Only its likeliest places were calculated, so a lower one may have been missed. Only the nearest neighbours are listed, so longer bonds may be left out.", "A shallow level's depth isn't the hybrid's own, since the model takes its mass and permittivity from the study in r²SCAN.", "The remaining notes are on the crystal's structure and ground state.", "Without spin–orbit coupling, a narrow gap in r²SCAN+rVV10 of a compound of Sb, Te, Hg or Tl can be too wide as well as too narrow."], "caution": "Some of these results are doubtful; see the notes after them.", "values": {"host_band_gap_eV": 1.51, "stable_charges": [1, 0], "transition_levels": [{"charges": "+1/0", "above_valence_band_eV": 1.5, "below_conduction_band_eV": 0.01, "kind": "shallow donor"}]}, "structure": {"cell": {"a": 4.298, "c": 5.941}, "sites": [["Mg", "1a", 0, 0, 0], ["Hg", "1c", 0.5, 0.5, 0.5], ["Se", "2g", 0, 0.5, 0.2355]], "relaxed_in": "r²SCAN+rVV10", "starting_structure": "a guess, made by putting other elements into a structure that a learned potential had relaxed, and scaling its cell"}, "ground_state": {"method": "r²SCAN+rVV10", "program": "our DFT code", "energy_above_hull_meV_per_atom": 37, "magnetic_order": "none"}, "notes_on_the_results": {"notes": ["VASP then ran HSE06 on three of the defect's structures and on the perfect cell, with the atoms held. Those are the states that were stable in r²SCAN or might become so, and the hybrid hasn't tested any other charge. The valence-band top is the perfect cell's highest level, moved by r²SCAN's step from its k-point to the true top, and the gap of 1.5 eV is HSE06's by our DFT code. These values leave out spin–orbit coupling, which narrows the ground state's gap by 0.10 eV.", "As the Fermi level rises through the gap, the defect's charge goes from +1 to 0. (+1/0) is shallow: no deeper state of its electron was found, and a hydrogen-like model with a calculated band mass of 0.13 free-electron masses binds it by roughly 0.01 eV. No negative state was found to be stable in the gap (though the crossing (+1/−1) lies only 0.29 eV inside the conduction band).", "Counting from the valence-band top, the study from r²SCAN+rVV10's energies, in the same gap, has (+1/0) shallow, about 0.01 eV from the conduction-band bottom by a hydrogen-like model.", "At a charge of +1, it has 1 Se at 1.49 Å, and one Hg atom has moved 0.8 Å away from it.", "Another form of this crystal is 2 meV per atom lower, so this one may be unstable to a distortion that this supercell can't hold."]}, "run_times": {"this_property": ["Our DFT code, r²SCAN single point, 2 runs (4 atoms): 6 s (96 k-points) and 11 s (360 k-points) on 4 vCPUs (AMD EPYC).", "Our DFT code, r²SCAN single point with band energies, 2 runs (4 atoms, 96 k-points): 6 s (bands at 3 k-points) and 12 s (bands at 78 k-points) on 4 vCPUs (AMD EPYC).", "Our DFT code, HSE06 single point with band energies (4 atoms, 245 k-points, bands at 3 k-points): 43 s on 16 vCPUs (AMD EPYC).", "Our DFT code, r²SCAN single point with band energies (4 atoms, 245 k-points, bands at 4 k-points): 6 s on 4 vCPUs (AMD EPYC).", "Our DFT code, r²SCAN DFPT Γ-point phonons, permittivity and Born charges with their ground state (4 atoms, 192 k-points, 800-point k-mesh for the density and further k-points of its own for the field's response): 79 s on 4 vCPUs (AMD EPYC).", "Our DFT code, r²SCAN DFPT Γ-point phonons with their ground state (4 atoms, 768 k-points): 23 s on 16 vCPUs (AMD EPYC).", "pydefect, finite-size charge corrections, 15 runs: 2 to 4 s each on 4 vCPUs (AMD EPYC), summing to 39 s.", "Its runs, timed or not, include those on the perfect crystal, and the semilocal search for the defect's structures."]}}